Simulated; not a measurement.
{"formula": "LiGdSi", "space_group": "P-62m", "property": "relaxed structure and formation energy", "method": {"name": "r²SCAN", "program": "dft", "known_error": "On alloys and other crystals with few anions or none in our tests, it missed measured formation enthalpies by 0.05 eV per atom and volumes by 1.5% on average. Its competing phases and elements may have used any of our builds. Put on one zero, their energies agreed within 0.13 meV per atom in nine of ten, but about one magnetic run in fifty ended in another state."}, "notes": ["A learned potential took the relaxation's first steps, and DFT finished it. No distortion of lower symmetry was looked for, except any that an order of spins or orbitals brings, so the crystal may be unstable against one.", "The hull is built from a list of measured and predicted phases of these elements, in the same method. Most of those were relaxed by a learned potential and then loosely by DFT, which in a few left the potential's cell as it was.", "The states at the Fermi level are averaged over about 0.1 eV.", "A label such as Si1 counts that element's sites, in the structure's order.", "The formation energy is relative to bcc Li, ferromagnetic hcp Gd and diamond Si.", "r²SCAN can choose the wrong magnetic order in a metal."], "caution": "Some of these results are doubtful; see the notes after them.", "structure": {"cell": {"a": 7.103, "c": 4.257}, "sites": [["Li", "3f", 0.2322, 0, 0], ["Gd", "3g", 0.5771, 0, 0.5], ["Si", "1b", 0, 0, 0.5], ["Si", "2c", "1/3", "2/3", 0]], "relaxed_in": "r²SCAN", "before_relaxation": {"source": "a calculated one from the Open Quantum Materials Database", "space_group": "P-62m", "cell": {"a": 7.043, "c": 4.252}, "sites": [["Li", "3f", 0.2321, 0, 0], ["Gd", "3g", 0.5751, 0, 0.5], ["Si", "1b", 0, 0, 0.5], ["Si", "2c", "1/3", "2/3", 0]]}}, "values": {"formation_energy_eV_per_atom": -0.614, "energy_above_hull_meV_per_atom": 0, "cohesive_energy_eV_per_atom": 4.04, "band_gap_eV": 0.0, "states_at_fermi_level_per_eV_per_atom": 0.05, "unenhanced_sommerfeld_coefficient_mJ_per_K2_per_mol_of_atoms": 0.13, "density_g_per_cm3": 5.15, "volume_Å3_per_atom": 20.67, "magnetic_order": "antiferromagnetic", "kind_of_order_is_decided_in_this_method": false, "net_moment_μB_per_formula_unit": 0.0, "dimensions_of_bonding": 3, "is_polar": false, "nearest_neighbours_Å": {"Li–Si": 2.69, "Gd–Si": 3.0}, "neighbours": {"Li": "4 Si (2 at 2.69 and 2 at 2.80 Å), 2 Li at 2.86 Å and 6 Gd (2 at 3.25 and 4 at 3.36 Å)", "Gd": "5 Si (1 at 3.00 and 4 at 3.01 Å), 6 Li (2 at 3.25 and 4 at 3.36 Å) and 4 Gd at 3.68 Å", "Si1": "6 Li at 2.69 Å and 3 Gd at 3.00 Å", "Si2": "3 Li at 2.80 Å and 6 Gd at 3.01 Å"}, "lowest_mixture_of_other_formulas": [{"formula": "Gd5Si4", "space_group": "Pnma", "share_of_atoms": 0.6, "formation_energy_eV_per_atom": -0.817, "structure_is_from": "the Materials Project"}, {"formula": "Li21Si5", "space_group": "F-43m", "share_of_atoms": 0.347, "formation_energy_eV_per_atom": -0.239, "structure_is_from": "the Materials Project"}, {"formula": "Li", "share_of_atoms": 0.053}], "energy_above_that_mixture_meV_per_atom": -41}, "notes_on_the_results": {"notes": ["Another structure of this formula, one built by analogy with a form of LiGdSn, in space group P6_3mc, lies 13 meV per atom above the crystal.", "The relaxed crystal is itself among the listed phases, one built by analogy with a form of LiYSi.", "The magnetic order is undecided, since the lowest states are too close to rank with confidence.", "It has no gap, as the valence and conduction bands overlap, by at least 0.22 eV."]}, "run_times": {"relaxation_and_ground_state": ["The learned potential PET-OMat, first guess at the structure, which DFT may not use (9 atoms): 13 s on 4 vCPUs (AMD EPYC).", "r²SCAN single point, 5 runs (9 atoms, spin-polarised): from 14 s (96 k-points) to 49 s (576 k-points) on 4 vCPUs (Intel Xeon), summing to 2.7 min.", "r²SCAN single point, 11 runs (spin-polarised): from 12 s (18 atoms, 180 k-points, light settings) to 46 s (18 atoms, 288 k-points) on 16 vCPUs (Intel Xeon), summing to 3.5 min.", "r²SCAN relaxation, 3 runs (spin-polarised): from 13 s (9 atoms, 243 k-points, 5 steps) to 68 s (18 atoms, 288 k-points, 4 steps) on 16 vCPUs (Intel Xeon), summing to 2.2 min.", "r²SCAN single point with band energies, 3 runs (18 atoms, 288 k-points, spin-polarised): from 42 s (bands at 14 k-points) to 83 s (bands at 130 k-points) on 16 vCPUs (Intel Xeon), summing to 3.1 min.", "Together these used 2.6 vCPU-hours."]}}